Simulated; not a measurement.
{"formula": "Sr2NbVO6", "space_group": "C2/m", "property": "Bader charges", "method": {"name": "r²SCAN+U (U = 1 eV on V), with Bader's analysis of the density", "program": "our DFT code", "known_error": "In our tests on over 100 crystals, our DFT code's and VASP's mean charges of an element differed by 0.01 e in the median, and by about 0.3 e at most, in perchlorates, where our DFT code's match a calculation with all the electrons."}, "notes": ["A Bader charge is not an oxidation state: in a salt it's usually smaller, and in an alloy it also counts how the atoms share the space.", "Our own script averages the atoms' charges, and gives any maximum of the density on a bond between two like atoms of a non-metal or metalloid to those atoms.", "The remaining notes are on the crystal's structure and ground state.", "The crystal's structure is within 0.1 Å of space group I4/m.", "In our tests on oxides, the gap in r²SCAN with a U missed measured ones by 0.5 eV on average, and was about as often too wide as too narrow.", "r²SCAN+U can choose the wrong magnetic order, or give one to a crystal that really has none."], "structure": {"cell": {"a": 7.921, "b": 7.999, "c": 7.852, "beta": 90.01}, "sites": [["Sr", "8j", 0.2497, 0.2498, 0.2498], ["Nb", "2a", 0, 0, 0], ["Nb", "2d", 0, 0.5, 0.5], ["V", "2b", 0, 0.5, 0], ["V", "2c", 0, 0, 0.5], ["O", "4g", 0, 0.2454, 0], ["O", "4h", 0, 0.249, 0.5], ["O", "4i", 0.0314, 0, 0.7489], ["O", "4i", 0.2508, 0, 0.0313], ["O", "4i", 0.2546, 0, 0.4675], ["O", "4i", 0.4681, 0, 0.7508]], "relaxed_in": "r²SCAN+U (U = 1 eV on V)", "starting_structure": "a calculated one from the Alexandria database"}, "values": {"mean_charges_e": {"Sr": 1.63, "Nb": 2.8, "V": 1.99, "O": -1.34}, "mean_basin_volumes_Å3": {"Sr": 15.8, "Nb": 8.7, "V": 7.6, "O": 12.8}}, "ground_state": {"method": "r²SCAN+U", "program": "our DFT code", "energy_above_hull_meV_per_atom": 0, "magnetic_order": "antiferromagnetic"}, "notes_on_the_results": {"notes": ["The remaining notes are on the crystal's structure and ground state.", "The crystal's relaxation began in space group P2_1/c with 20 atoms in the primitive cell, and didn't keep that symmetry."]}, "run_times": {"this_property": ["Our DFT code, r²SCAN+U single point with Bader charges (40 atoms, 96 k-points, spin-polarised): 92 s on 16 vCPUs (AMD EPYC)."]}}